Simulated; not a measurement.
{"molecule": "MoCl3(NEtMe)", "what": "The cross section and rate for the ionisation of trichloro(ethylmethylamido)molybdenum by electrons, with its polarisability, in the gas", "formula": "C3H8Cl3MoN", "ligands": {"NEtMe": "ethylmethylamido"}, "about": "Each species is calculated as one molecule in vacuum, in its lowest form found. Molecules are chosen to fill series, and some have never been made.", "series": ["The ions of MCl3(NEtMe), in the gas", "The ions of MoCl3X, in the gas"], "method": {"structure": "The lowest form found of the neutral, a triplet, from starts that the learned potential OrbMol-v2 proposed. It was relaxed in ωB97X-D3(BJ), in PySCF.", "cross_section": "The binary-encounter-Bethe (BEB) model of Kim and Rudd (Phys. Rev. A 50, 3954), a formula with no fitted constant, on the binding and kinetic energies of Hartree–Fock orbitals from PySCF 2.15.1. Those are in def2-TZVP. The level with the largest share (60%) of the orbital that ωB97X-D3(BJ)'s ion lacks is moved to ωB97M-V's vertical ionisation energy, as is any that lies above that, and the others keep Hartree–Fock's energies, which are often too deep. The rates depend strongly on those levels, so they're rougher than the peak. It's the total over all the ions that a collision gives, but leaves out excitation followed by autoionisation. Orbitals of like energies are listed together. Atoms beyond Ne have that basis uncontracted, and SBKJC core potentials, after Huo and Kim (Chem. Phys. Lett. 319, 576). Ionisation from those cores is left out.", "on_G₀W₀'s_levels": "The same sum, on ωB97X-D3(BJ)'s orbitals in that basis, with their binding energies from PySCF's G₀W₀ (density-fitted, by analytic continuation), and with no level moved. Each estimates a band of the photoelectron spectrum, without spin–orbit coupling, though beyond about 20 eV a real band often breaks up into satellites. Levels that DFT puts deeper than 40 eV only keep DFT's energies, and are marked so. A level's make-up is Löwdin's, in the free atoms' orbitals. Each spin has levels of its own, which only roughly stand for the ion's multiplets.", "dipole_and_polarisability": "ωB97M-V without its VV10 term, in PySCF, with all electrons in x2c-TZVPPall and diffuse functions. The polarisability is the electronic part alone, from the dipole in small static fields."}, "checks_against_measurements": ["On 1 measured peak cross section of a transition metal's compound, BEB on Hartree–Fock's levels is off by 0.30 Å² (2.0%), but that is too few to judge. BEB on G₀W₀'s levels is off by 9.7%.", "The rates, and the cross sections away from the peak, aren't checked.", "On 23 measured first photoelectron bands of transition metals' compounds (mostly closed shells), G₀W₀ is off by a mean of 0.25 eV (2.6%) and at most 0.7 eV, which passes the limit of 5% that was set beforehand. Their deeper levels aren't checked.", "On 16 measured polarisabilities (of hydrides, halides, three metallocenes and OsO4), ωB97M-V is off by a mean of 0.31 Å³ (3.6%), which passes the limit of 6% that was set beforehand, as do its trends. It had no case like this one, so this counts as unchecked."], "doubts": ["Some of these results are doubtful; see the notes after them."], "vertical_ionisation_energy_eV": {"ωB97M-V": 8.0, "PBE0-D3(BJ)": 7.79, "r²SCAN-D4": 7.52, "B2GP-PLYP-D3(BJ)": 7.99}, "Hartree–Fock_orbitals_[binding_eV,kinetic_eV,electrons]": [[9.9, 41.9, 1, "moved to the ionisation energy"], [11.1, 39.1, 2], [11.4, 35.1, 1], [11.7, 27.0, 1], [12.0, 24.3, 2], [12.7, 24.4, 4], [12.8, 24.4, 2], [13.2, 22.8, 1], [13.7, 26.9, 2], [13.9, 27.8, 1], [14.4, 32.4, 5], [14.8, 30.6, 2], [14.8, 36.2, 3], [15.7, 38.4, 1], [16.0, 29.8, 2], [16.7, 27.0, 2], [17.9, 34.2, 2], [18.4, 32.8, 2], [18.7, 25.8, 2], [23.2, 38.4, 2], [25.4, 38.7, 2], [28.8, 16.4, 4], [28.8, 36.1, 2], [29.2, 15.3, 2], [33.7, 47.8, 2], [51.0, 50.5, 2], [51.8, 50.0, 1], [55.5, 50.0, 3], [83.2, 33.2, 1], [86.4, 32.8, 1], [307.0, 435.9, 6], [424.9, 601.9, 2]], "BEB_cross_section_Å²": {"10 eV": 0.192, "12 eV": 0.509, "15 eV": 2.5, "20 eV": 7.6, "30 eV": 15.0, "50 eV": 21.2, "70 eV": 22.6, "100 eV": 22.1, "200 eV": 17.6, "500 eV": 10.3, "1000 eV": 6.25}, "its_peak": {"eV": 76, "Å²": 22.7}, "BEB_rate_coefficient_for_Maxwellian_electrons_m³_per_s": {"kT = 2 eV": {"value": 4.5e-16, "with_the_methods'_highest_and_lowest_ionisation_energies": [4.5e-16, 5.3e-16]}, "kT = 3 eV": {"value": 3.8e-15, "with_the_methods'_highest_and_lowest_ionisation_energies": [3.8e-15, 4.1e-15]}, "kT = 5 eV": {"value": 2.7e-14, "with_the_methods'_highest_and_lowest_ionisation_energies": [2.7e-14, 2.8e-14]}, "kT = 10 eV": {"value": 1.5e-13, "with_the_methods'_highest_and_lowest_ionisation_energies": [1.5e-13, 1.5e-13]}}, "on_G₀W₀'s_levels": {"G₀W₀_levels_[binding_eV,kinetic_eV,electrons,make-up]": [[8.1, 49.5, 1, "47% Mo 4d, 40% Cl 3p"], [8.7, 49.9, 1, "55% Mo 4d, 40% Cl 3p"], [10.0, 38.1, 2, "42% N 2p, 33% Cl 3p"], [10.7, 25.0, 1, "96% Cl 3p"], [11.1, 24.7, 2, "96% Cl 3p"], [11.5, 25.0, 2, "90% Cl 3p"], [11.7, 25.2, 4, "85% Cl 3p"], [12.2, 24.1, 1, "76% Cl 3p"], [12.3, 30.6, 1, "60% Cl 3p, 26% Mo 4d"], [12.6, 28.2, 3, "74% Cl 3p"], [13.0, 30.7, 2, "48% Cl 3p, 26% Mo 4d"], [13.2, 27.8, 2, "73% Cl 3p"], [13.2, 37.9, 2, "30% C 2p, 20% H 1s"], [13.7, 35.8, 2, "62% C 2p, 22% H 1s"], [13.8, 31.1, 2, "44% C 2p, 30% H 1s"], [14.8, 30.3, 2, "46% C 2p, 30% H 1s"], [15.5, 27.4, 2, "56% C 2p, 31% H 1s"], [16.3, 34.5, 2, "48% C 2p, 24% N 2p"], [16.8, 33.4, 2, "48% C 2p, 24% N 2p"], [17.1, 25.8, 2, "55% C 2p, 23% H 1s"], [20.5, 39.3, 2, "28% H 1s, 24% C 2p"], [22.4, 39.8, 2, "40% C 2s, 32% H 1s"], [24.2, 16.0, 4, "88% Cl 3s"], [24.2, 18.3, 2, "84% Cl 3s"], [25.0, 35.4, 2, "46% C 2s, 22% H 1s"], [28.5, 48.3, 2, "42% N 2s, 27% C 2s"], [46.3, 50.1, 3, "97% Mo 4p", "DFT's"], [47.9, 50.0, 3, "98% Mo 4p", "DFT's"], [74.3, 33.2, 2, "97% Mo 4s", "DFT's"], [281.0, 435.5, 6, "99% C 1s", "DFT's"], [393.6, 601.4, 2, "100% N 1s", "DFT's"]], "BEB_cross_section_Å²": {"10 eV": 0.251, "12 eV": 1.09, "15 eV": 4.39, "20 eV": 10.6, "30 eV": 19.0, "50 eV": 25.6, "70 eV": 26.8, "100 eV": 25.8, "200 eV": 20.2, "500 eV": 11.7, "1000 eV": 7.06}, "its_peak": {"eV": 70, "Å²": 26.8}, "BEB_rate_coefficient_for_Maxwellian_electrons_m³_per_s": {"kT = 2 eV": 7.4e-16, "kT = 3 eV": 5.9e-15, "kT = 5 eV": 3.8e-14, "kT = 10 eV": 1.9e-13}, "agreement": "Its first level, at 8.10 eV, is 1% above ωB97M-V's vertical ionisation energy. Its peak is 18% above that on Hartree–Fock's levels, and its rate at kT = 3 eV is 55% above theirs."}, "in_ωB97M-V": {"dipole_moment_D": 5.65, "mean_polarisability_Å³": 19.9}, "atoms_in_ωB97X-D3(BJ)_Å": "Mo 0.000 0.000 0.000; Cl -1.616 0.180 -1.593; Cl -1.068 1.032 1.710; Cl 0.572 -1.946 1.031; C 1.872 -0.455 -2.136; C 2.402 0.732 -1.337; N 1.467 1.122 -0.281; C 1.854 2.319 0.456; H 1.647 -1.323 -1.485; H 2.634 -0.813 -2.843; H 0.977 -0.190 -2.717; H 3.373 0.484 -0.874; H 2.565 1.595 -2.006; H 1.121 2.535 1.240; H 1.913 3.180 -0.232; H 2.845 2.171 0.918", "notes_on_the_results": {"doubts": ["In the reference determinant of B2GP-PLYP-D3(BJ), MoCl3(NEtMe)⁺ at the neutral's structure is a mixture of spins (⟨S²⟩ is 1.19, against 0.75 for a pure doublet), which makes B2GP-PLYP-D3(BJ) less sure."]}, "run_times": ["ωB97X-D3(BJ) relaxations of a neutral species, with its vibrations, and its single points in four functionals and with spin–orbit coupling, and its ions at that structure, its Hartree–Fock orbitals and its dipole in small fields, in PySCF (16 atoms): 3,398 s on 8 vCPUs (Intel Xeon).", "ωB97X-D3(BJ) single points of a neutral and its cation, with the neutral's Hartree–Fock orbitals and G0W0 levels, in PySCF (16 atoms): 542 s on 8 vCPUs (AMD EPYC)."]}